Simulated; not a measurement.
{"formula": "Y6Ge2Te3S", "space_group": "C2/m", "property": "surface energy and work function", "of": {"face": "(0 0 1)", "terminations": ["S, with Y at 0.83 Å beneath it as cut", "Y, with Te at 0.54 Å, Y at 1.07 Å and Ge at 1.88 Å beneath it as cut"]}, "method": {"name": "r²SCAN+rVV10 on a slab", "program": "dft", "known_error": "In our r²SCAN tests, work functions were 0.2 eV too low on average and up to 0.7 (37 faces of 16 crystals), and five elements' mean surface energies within 21% of measurement; compounds' are untested."}, "notes": ["The surface stress is rough: in our test on one face of a metal, it went from 0.8 to 1.9 N/m with the mesh and the thickness.", "The slab's two sides differ, so its energy and stress are their means, and any pair of numbers is in the order of the terminations.", "The slab is bare and stoichiometric. A learned potential (PET-OMat) chose its cut and starting positions, from which r²SCAN+rVV10 relaxed it, with its middle held. A reconstruction may have been missed, and no other thickness was tried.", "The values leave out spin–orbit coupling."], "structure": {"cell": {"a": 18.503, "b": 4.177, "c": 8.514, "beta": 105.04}, "sites": [["Y", "4i", 0.1603, 0, 0.6007], ["Y", "4i", 0.173, 0, 0.0647], ["Y", "4i", 0.4917, 0, 0.269], ["Ge", "4i", 0.3344, 0, 0.1704], ["Te", "2a", 0, 0, 0], ["Te", "4i", 0.3349, 0, 0.6665], ["S", "2c", 0, 0, 0.5]], "relaxed_in": "r²SCAN+rVV10", "starting_structure": "a calculated one from the Alexandria database", "slab": {"atoms": 24, "thickness_A": 16.4, "surface_cell": {"a": 4.18, "b": 9.48, "gamma": 77.3}}}, "values": {"mean_surface_energy_J_per_m2": 1.12, "work_function_eV": [3.81, 3.31], "mean_tensile_surface_stress_averaged_over_directions_N_per_m": 0.2, "outer_atoms_move_out_from_slab_middle_A": [{"S": -0.18}, {"Y": -0.2}]}, "ground_state": {"method": "r²SCAN+rVV10", "program": "dft", "energy_above_hull_meV_per_atom": 15, "magnetic_order": "none"}, "notes_on_the_results": {"notes": ["The cut breaks 10.4 Y–Te (3.11 Å) and 7.8 Y–S (2.85 to 2.87 Å) bonds per nm², for the two new faces together.", "Another cut of this face gives 1.11 J/m²."]}, "run_times": {"this_property": ["The learned potential PET-OMat, first guess at the structure, which DFT may not use (12 atoms): 9 s on 4 vCPUs (AMD EPYC).", "The learned potential PET-OMat, screening and relaxations of candidate slabs, 3 runs (at most 112 atoms): from 55 s (1 face) to 5.0 min (16 faces) on 16 vCPUs (AMD EPYC), summing to 7.1 min.", "r²SCAN+rVV10 relaxation in a fixed cell, 5 runs (cell with vacuum): from 52 s (24 atoms, 45 k-points, 5 steps) to 1.9 min (24 atoms, 36 k-points, 5 steps) on 16 vCPUs (Intel Xeon), summing to 6.7 min.", "r²SCAN+rVV10 single point, 9 runs: from 23 s (12 atoms, 624 k-points) to 2.6 min (48 atoms, 30 k-points, cell with vacuum) on 16 vCPUs, summing to 11 min.", "Together these used 6.7 vCPU-hours.", "These runs were for 5 cuts of its faces together."]}}